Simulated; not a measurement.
{"formula": "TiAgB", "space_group": "P-3m1", "property": "plasma frequency and Fermi velocity", "method": {"name": "r²SCAN", "program": "The DFT code and BoltzTraP2 26.3.1", "known_error": "In our tests on 28 metals, its plasma frequencies missed the measured ones by 13% in the median and were mostly too high, most of all in the magnets Fe and FeSn, at 1.7 and 2.6 times the measured."}, "notes": ["BoltzTraP2 interpolated the bands from 6200 irreducible k-points. The sums over the Fermi surface are at 300 K, without spin–orbit coupling. The plasma frequency is Drude's, unscreened. All electrons are taken to have one mean free path λ, which isn't calculated. Correlations that make electrons heavier are left out."], "structure": {"cell": {"a": 3.009, "c": 10.048}, "sites": [["Ti", "2c", 0, 0, 0.1546], ["Ag", "2d", "1/3", "2/3", 0.3831], ["B", "2d", "1/3", "2/3", 0.9989]], "relaxed_in": "r²SCAN", "starting_structure": "a calculated one from the Alexandria database"}, "values": {"plasma_frequency_eV": 2.3, "rms_fermi_velocity_1e5_m_per_s": 2.51, "resistivity_times_mean_free_path_1e-16_ohm_m2": 25.8, "lowest_plasma_frequency_eV": 1.76, "highest_plasma_frequency_eV": 2.53, "resistivity_times_mean_free_path_along_best_axis_1e-16_ohm_m2": 21.8, "resistivity_times_mean_free_path_along_worst_axis_1e-16_ohm_m2": 40.5}, "ground_state": {"method": "r²SCAN", "program": "dft", "energy_above_hull_meV_per_atom": 77, "magnetic_order": "none"}, "notes_on_the_results": {"notes": ["The plasma frequency is 2.53 eV in the ab plane and 1.76 along c, with a root mean square of 2.30. On their own k-mesh, these sums have 0.42 states per eV and atom at the Fermi level.", "The resistivity times λ is 21.8 × 10⁻¹⁶ Ω m² in the ab plane and 40.5 along c, with a harmonic mean of 25.8."]}, "run_times": {"this_property": ["r²SCAN single point with band energies, 6 runs (6 atoms, 676 k-points): from 10 s (bands at 328 k-points) to 32 s (bands at 320 k-points) on 4 vCPUs (Intel Xeon), summing to 2.1 min.", "r²SCAN single point with band energies, 7 runs (6 atoms, 676 k-points): from 5 s (bands at 680 k-points) to 18 s (bands at 1,550 k-points) on 16 vCPUs, summing to 69 s.", "BoltzTraP2, band interpolation and Boltzmann transport, 4 runs (6 atoms, 5 bands): from 4 s (100 irreducible k-points) to 27 s (2,156 irreducible k-points) on 4 vCPUs (AMD EPYC), summing to 44 s.", "BoltzTraP2, band interpolation and Boltzmann transport (6 atoms, 5 bands, 6,200 irreducible k-points): 2.6 min on 32 vCPUs (AMD EPYC).", "Together these used 1.9 vCPU-hours."]}}